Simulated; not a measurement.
{"formula": "HoIr", "space_group": "Pm-3m", "property": "relaxed structure and ground state", "method": {"name": "SCAN", "program": "VASP 6.6.1", "in_general": "The crystal is relaxed with density functional theory in VASP, a plane-wave PAW code, using SCAN, a meta-GGA functional, with spin. DFT starts from a learned potential's guess (PET-MAD or PET-OMat) where that lies near the starting structure, and from the starting structure too where the guess goes far. A few collinear magnetic orders are tried wherever a moment survives, and the relaxation keeps the starting symmetry unless such an order lowers it. All this is at 0 K, for perfectly ordered crystals, without zero-point energy, spin–orbit coupling, a Hubbard U or long-range dispersion forces. VASP gives the energies, forces and stresses, and our own optimiser moves the atoms and the cell, with the stress corrected for the finite cutoff.", "caveats": ["Holding 4f in the core can leave false steps in formation energy against La and Lu, which keep it in the valence. We haven't measured them in SCAN. A frozen 4f shell overstates the lanthanides' contraction. In our r²SCAN tests against measured cells, insulators' volumes were typically 2% too large with Pr or Nd and 1 to 2% too small with Dy to Tm, against 0.5% too large with Y, La or Lu.", "Our PAW files hold the 4f electrons of Ho in the core, as those of a trivalent ion, so its 4f moments and levels are left out unless a method treats that shell by name."]}, "notes": ["Ho is calculated as trivalent, with its 4f electrons held in the core, so their moment and levels are left out.", "Holding 4f in the core can leave false steps in formation energy against La and Lu, which keep it in the valence. We haven't measured them in SCAN. A frozen 4f shell overstates the lanthanides' contraction. In our r²SCAN tests against measured cells, insulators' volumes were typically 2% too large with Pr or Nd and 1 to 2% too small with Dy to Tm, against 0.5% too large with Y, La or Lu.", "This is the lowest state found from five collinear starts."], "structure": {"cell": {"a": 3.363}, "sites": [["Ho", "1a", 0, 0, 0], ["Ir", "1b", 0.5, 0.5, 0.5]], "relaxed_in": "SCAN", "starting_structure": "a measured one from the Crystallography Open Database", "before_relaxation": {"space_group": "Pm-3m", "cell": {"a": 3.383}, "sites": [["Ho", "1a", 0, 0, 0], ["Ir", "1b", 0.5, 0.5, 0.5]]}}, "values": {"volume_Å3_per_atom": 19.02, "density_g_per_cm3": 15.59, "formation_energy_eV_per_atom": -1.017, "band_gap_eV": 0.0, "magnetic_order_without_4f_moments": "ferromagnetic", "net_spin_moment_without_4f_moments_μB_per_formula_unit": 0.1, "largest_atomic_spin_moment_without_4f_moments_μB": 0.11}, "measured": ["Measured at an unlisted temperature: a = 3.383 Å (Acta Crystallographica 18, 837, 1965; COD 2310186). The relaxed volume is 1.8% smaller."], "notes_on_the_results": {"notes": ["Relaxed HoIr: space group Pm-3m, 2 atoms in the primitive cell, 19.02 Å³ per atom, 15.59 g/cm³", "Neighbours: Ho has 8 Ir at 2.91 Å and 6 Ho at 3.36 Å. Ir has 8 Ho at 2.91 Å and 6 Ir at 3.36 Å.", "Formation energy: −1.017 eV per atom, from hcp Ho (space group P6_3/mmc, with weak ferromagnetic 5d moments in SCAN) and fcc Ir (space group Fm-3m).", "Magnetism: ferromagnetic, with a net moment of 0.10 μB per formula unit (μ₀M = 0.029 T). The moments within atomic spheres, whose radii are about 0.4 of each atom's shortest bond and so grow with it, are Ir 0.11 μB. DFT often gives a metal weak moments that the real one lacks, so these may not be real. Ho's 4f moment is left out, since its 4f electrons are held in the core.", "Band gap (SCAN): none, so it is a metal. The density of states at the Fermi level, averaged over about 0.1 eV, is 0.34 per eV per atom. Its spin polarisation is 24%, in favour of the majority spin."]}, "run_times": {"this_calculation": ["VASP, SCAN single point, 8 runs (light settings): from 21 s (2 atoms, 11×11×11 k-mesh) to 2.8 min (4 atoms, 512 k-points, spin-polarised) on 4 vCPUs (AMD EPYC), summing to 11 min.", "The learned potential PET-OMat, finite-difference Hessian to precondition DFT's relaxation, 3 runs (2 atoms): 8 to 11 s each on 4 vCPUs, summing to 27 s.", "VASP, SCAN relaxation, 2 runs (2 atoms, 1,372 k-points, spin-polarised, 3 steps): 2.4 to 2.5 min each on 4 vCPUs (AMD EPYC).", "VASP, SCAN relaxation (2 atoms, 2,916 k-points, spin-polarised, 3 steps): 2.4 min on 16 vCPUs (Intel Xeon).", "VASP, SCAN single point with band energies (2 atoms, 2,916 k-points, bands at 118 k-points, spin-polarised): 2.2 min on 4 vCPUs (AMD EPYC).", "Together these used 1.9 vCPU-hours."]}}